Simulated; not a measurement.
{"formula": "NbRuRh2H", "space_group": "P4/mmm", "property": "relaxed structure and formation energy", "method": {"name": "r²SCAN", "program": "dft", "known_error": "On compounds other than oxides and halides in our tests, it missed measured formation enthalpies by 0.06 eV per atom and volumes by 1.6% on average. Its competing phases and elements may have used any of our builds. Put on one zero, their energies agreed within 0.13 meV per atom in nine of ten, but about one magnetic run in fifty ended in another state."}, "notes": ["A learned potential took the relaxation's first steps, and DFT finished it. No distortion of lower symmetry was looked for, except any that an order of spins or orbitals brings, so the crystal may be unstable against one.", "The hull is built from a list of measured and predicted phases of these elements, in the same method. Most of those were relaxed by a learned potential and then loosely by DFT, which in a few left the potential's cell as it was.", "In our tests the cohesive energies of 22 transition metals missed by 0.4 eV per atom on average, and a compound carries its elements' errors in proportion.", "The states at the Fermi level are averaged over about 0.1 eV.", "The formation energy leaves out zero-point energy, which matters with so much hydrogen.", "The formation energy is relative to bcc Nb, hcp Ru, fcc Rh and H₂ molecules.", "Our list of phases has no other structure of this formula, so none was compared."], "structure": {"cell": {"a": 3.879, "c": 3.979}, "sites": [["Nb", "1a", 0, 0, 0], ["Ru", "1c", 0.5, 0.5, 0], ["Rh", "2e", 0, 0.5, 0.5], ["H", "1d", 0.5, 0.5, 0.5]], "relaxed_in": "r²SCAN", "before_relaxation": {"source": "a calculated one from the Open Quantum Materials Database", "space_group": "P4/mmm", "cell": {"a": 3.913, "c": 4.006}, "sites": [["Nb", "1a", 0, 0, 0], ["Ru", "1c", 0.5, 0.5, 0], ["Rh", "2e", 0, 0.5, 0.5], ["H", "1d", 0.5, 0.5, 0.5]]}}, "values": {"formation_energy_eV_per_atom": -0.377, "energy_above_hull_meV_per_atom": 0, "cohesive_energy_eV_per_atom": 5.57, "band_gap_eV": 0.0, "states_at_fermi_level_per_eV_per_atom": 0.36, "unenhanced_sommerfeld_coefficient_mJ_per_K2_per_mol_of_atoms": 0.84, "density_g_per_cm3": 11.11, "volume_Å3_per_atom": 11.98, "magnetic_order": "none", "dimensions_of_bonding": 3, "is_polar": false, "nearest_neighbours_Å": {"Rh–H": 1.94, "Ru–H": 1.99, "Nb–Ru": 2.74}, "neighbours": {"Nb": "4 Ru at 2.74 Å and 8 Rh at 2.78 Å [cuboctahedron]", "Ru": "2 H at 1.99 Å (180° apart), 4 Nb at 2.74 Å and 8 Rh at 2.78 Å", "Rh": "2 H at 1.94 Å (180° apart), 4 Rh at 2.74 Å, 4 Nb at 2.78 Å and 4 Ru at 2.78 Å", "H": "4 Rh at 1.94 Å and 2 Ru at 1.99 Å [HRh₄Ru₂ octahedron]"}, "shortest_distances_of_other_pairs_Å": {"Nb–Nb": 3.88, "Ru–Ru": 3.88}, "lowest_mixture_of_other_formulas": [{"formula": "NbRh3", "space_group": "P6_3/mmc", "share_of_atoms": 0.533, "formation_energy_eV_per_atom": -0.582, "structure_is_from": "the Materials Project"}, {"formula": "NbRu3H", "space_group": "Pm-3m", "share_of_atoms": 0.333, "formation_energy_eV_per_atom": -0.175, "structure_is_from": "OQMD"}, {"formula": "H2", "share_of_atoms": 0.133}], "energy_above_that_mixture_meV_per_atom": -9}, "notes_on_the_results": {"notes": ["No lower state came from starting with parallel or opposed spins."]}, "run_times": {"relaxation_and_ground_state": ["The learned potential PET-MAD, first guess at the structure, which DFT may not use (5 atoms): 11 s on 4 vCPUs (Intel Xeon).", "r²SCAN single point, 12 runs: from 4 s (5 atoms, 588 k-points, light settings) to 14 s (10 atoms, 384 k-points, spin-polarised, light settings) on 4 vCPUs (Intel Xeon), summing to 84 s.", "r²SCAN relaxation, 2 runs (5 atoms): 10 s (1,458 k-points, 4 steps) and 12 s (588 k-points, 6 steps) on 4 vCPUs (Intel Xeon).", "r²SCAN single point with band energies (5 atoms, 686 k-points, bands at 326 k-points): 7 s on 4 vCPUs (Intel Xeon).", "Together these used 8.3 vCPU-minutes."]}}